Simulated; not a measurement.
{"formula": "Na3La5Cl18", "space_group": "P-6", "property": "Bader charges", "method": {"name": "r²SCAN+rVV10, with Bader's analysis of the density", "program": "our DFT code", "known_error": "In our tests on over 100 crystals, our DFT code's and VASP's mean charges of an element differed by 0.01 e in the median, and by about 0.3 e at most, in perchlorates, where our DFT code's match a calculation with all the electrons."}, "notes": ["Sites are numbered by element in the order of the structure's list, and are given only where an element's atoms differ by 0.05 e or more.", "A Bader charge is not an oxidation state: in a salt it's usually smaller, and in an alloy it also counts how the atoms share the space.", "Our own script averages the atoms' charges, and gives any maximum of the density on a bond between two like atoms of a non-metal or metalloid to those atoms.", "The remaining notes are on the crystal's structure and ground state.", "The gap of a halide in r²SCAN+rVV10 is typically 25 to 35% too narrow, by our tests."], "structure": {"cell": {"a": 7.546, "c": 12.989}, "sites": [["Na", "1a", 0, 0, 0], ["Na", "2h", "1/3", "2/3", 0.1489], ["La", "1f", "2/3", "1/3", 0.5], ["La", "2g", 0, 0, 0.3325], ["La", "2i", "2/3", "1/3", 0.1638], ["Cl", "3j", 0.4272, 0.0413, 0], ["Cl", "3k", 0.0288, 0.7516, 0.5], ["Cl", "6l", 0.0235, 0.7486, 0.1698], ["Cl", "6l", 0.4199, 0.0513, 0.3338]], "relaxed_in": "r²SCAN+rVV10", "starting_structure": "a calculated one from the Materials Project"}, "values": {"mean_charges_e": {"Na": 0.9, "La": 2.13, "Cl": -0.74}, "charges_of_unlike_sites_e": {"Cl1": -0.77, "Cl2": -0.72, "Cl3": -0.76, "Cl4": -0.73}, "mean_basin_volumes_Å3": {"Na": 10.0, "La": 19.5, "Cl": 28.0}}, "ground_state": {"method": "r²SCAN+rVV10", "program": "our DFT code", "energy_above_hull_meV_per_atom": 9, "magnetic_order": "none"}, "run_times": {"this_property": ["Our DFT code, r²SCAN+rVV10 single point with Bader charges (26 atoms, 75 k-points): 20 s on 16 vCPUs (Intel Xeon)."]}}